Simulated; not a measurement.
{"formula": "Ba2BSe4", "space_group": "P2_1/m", "property": "plasma frequency and Fermi velocity", "method": {"name": "r²SCAN+rVV10", "program": "The DFT code and BoltzTraP2 26.3.1", "known_error": "In our tests on 28 metals, its plasma frequencies missed the measured ones by 13% in the median and were mostly too high, most of all in the magnets Fe and FeSn, at 1.7 and 2.6 times the measured."}, "notes": ["BoltzTraP2 interpolated the bands from 426 irreducible k-points. The sums over the Fermi surface are at 300 K, without spin–orbit coupling. The plasma frequency is Drude's, unscreened. All electrons are taken to have one mean free path λ, which isn't calculated. Correlations that make electrons heavier are left out."], "caution": "Some of these results are doubtful; see the notes after them.", "values": {"plasma_frequency_eV": 2.89, "rms_fermi_velocity_1e5_m_per_s": 10.1, "resistivity_times_mean_free_path_1e-16_ohm_m2": 59.6, "lowest_plasma_frequency_eV": 0.17, "highest_plasma_frequency_eV": 4.99, "resistivity_times_mean_free_path_along_best_axis_1e-16_ohm_m2": 19.9, "resistivity_times_mean_free_path_along_worst_axis_1e-16_ohm_m2": null}, "structure": {"cell": {"a": 6.895, "b": 6.226, "c": 9.369, "beta": 107.43}, "sites": [["Ba", "2e", 0.1853, 0.25, 0.414], ["Ba", "2e", 0.2931, 0.25, 0.9643], ["B", "2e", 0.7238, 0.25, 0.7919], ["Se", "2e", 0.8377, 0.25, 0.0209], ["Se", "2e", 0.9208, 0.25, 0.6642], ["Se", "4f", 0.5073, 0.5105, 0.2819]], "relaxed_in": "r²SCAN+rVV10", "starting_structure": "a calculated one from the Alexandria database"}, "ground_state": {"method": "r²SCAN+rVV10", "program": "dft", "energy_above_hull_meV_per_atom": 80, "magnetic_order": "none"}, "notes_on_the_results": {"notes": ["The plasma frequency is 4.99 eV along b, 0.22 at 3° from c and 0.17 at 3° from the normal to the bc plane, with a root mean square of 2.89. On their own k-mesh, these sums have 0.085 states per eV and atom at the Fermi level.", "The resistivity times λ is 19.9 × 10⁻¹⁶ Ω m² along b, 10000 at 4° from c and 17000 at 4° from the normal to the bc plane, with a harmonic mean of 59.6. A product of over 999 isn't given as a value, since it is only rough, and the k-mesh's noise can make it far too low.", "A plasma frequency under 0.2 eV may be mostly the k-mesh's noise.", "Its free electrons move almost only along one direction. Such a metal often opens a gap by a Peierls distortion, which needs a larger cell or less symmetry than the relaxation allows."]}, "run_times": {"this_property": ["r²SCAN+rVV10 single point with band energies, 5 runs (14 atoms, 120 k-points): from 17 s (bands at 63 k-points) to 38 s (bands at 320 k-points) on 16 vCPUs (AMD EPYC), summing to 2.4 min.", "BoltzTraP2, band interpolation and Boltzmann transport, 3 runs (14 atoms, 4 bands): from 2 s (63 irreducible k-points) to 3 s (426 irreducible k-points) on 4 vCPUs (AMD EPYC), summing to 7 s.", "Together these used 39 vCPU-minutes."]}}